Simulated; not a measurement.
{"formula": "Sr6Se5S", "space_group": "C2/m", "property": "core-level shift in X-ray photoemission", "of": {"line": "Se 3d", "reference": "2H-NbSe₂, in space group 194"}, "method": {"name": "r²SCAN without spin–orbit coupling, with a core electron taken out of one atom in a supercell of 36 atoms, and the valence electrons relaxed (ΔSCF). Our own script subtracts the reference crystal's result", "program": "VASP 6.6.1, with our DFT code and pydefect 0.10.1 for a charged supercell's images", "known_error": "In our tests on 31 lines of mostly covalent crystals with a gap and no oxygen or halogen, it missed the measured shifts by 0.3 eV on average, usually too high, and by about 0.9 in diamond, AlN and ZnS, while in ionic oxides most shifts were about 1 eV too high."}, "notes": ["The hole leaves the supercell charged. The screening part includes a correction of +0.43 eV for its periodic images, with the electrons' permittivity of 4.7 that our DFT code gives in r²SCAN.", "Counted from the valence band's top, as the known error's measurements of such crystals are too, a shift tells as much of that top as of the atom's charge. Counted from the Fermi level, as most spectra are, the line would lie higher by up to that top's real distance from the conduction band. The top is r²SCAN's, whose error differs between kinds of state, so a small shift between two crystals with unlike tops may be the functional's.", "The sites of Se are numbered as the structure lists them, and a value without a site is the mean over its atoms.", "A positive shift is a higher binding energy than the reference's. The initial-state part is from the level's depth in the ground state, and the screening part is positive where the hole is screened less well than in the reference. Satellites, vibrations and surfaces are left out.", "The level's depth is from the crystal's own cell, and the screening part from two runs of the supercell with the same settings, with the hole and without. There the hole's atom is a species of its own, and the others may have softer PAW files.", "The reference was calculated at its measured structure.", "The remaining notes are on the crystal's structure and ground state.", "The gap in r²SCAN+rVV10 is typically 20 to 30% too narrow, by our tests."], "values": {"binding_energy_from_the_valence_band_top_eV": 52.41, "binding_energy_shift_eV": -0.69, "initial_state_part_eV": -1.82, "screening_part_eV": 1.14, "binding_energy_from_the_valence_band_top_by_site_eV": {"Se1": 52.4, "Se2": 52.4, "Se3": 52.44}, "binding_energy_shift_by_site_eV": {"Se1": -0.7, "Se2": -0.7, "Se3": -0.66}, "initial_state_part_by_site_eV": {"Se1": -1.84, "Se2": -1.84, "Se3": -1.8}, "screening_part_by_site_eV": {"Se1": 1.14, "Se2": 1.13, "Se3": 1.14}, "counted_from": "the valence band's top", "reference_counted_from": "the Fermi level"}, "structure": {"cell": {"a": 7.6, "b": 13.162, "c": 7.598, "beta": 109.48}, "sites": [["Sr", "4i", 0.2546, 0, 0.7468], ["Sr", "8j", 0.2464, 0.3361, 0.7473], ["Se", "2a", 0, 0, 0], ["Se", "4g", 0, 0.3324, 0], ["Se", "4h", 0, 0.1666, 0.5], ["S", "2d", 0, 0.5, 0.5]], "relaxed_in": "r²SCAN+rVV10", "starting_structure": "a calculated one from the Alexandria database"}, "ground_state": {"method": "r²SCAN+rVV10", "program": "our DFT code", "energy_above_hull_meV_per_atom": 4, "magnetic_order": "none"}, "run_times": {"this_property": ["Our DFT code, r²SCAN DFPT permittivity and Born charges with their ground state (12 atoms, 60 k-points, further k-points of its own for the field's response): 31 s on 16 vCPUs (AMD EPYC).", "pydefect, image-charge correction: 3 s on 4 vCPUs (AMD EPYC).", "Its runs, timed or not, include those on its reference."]}}